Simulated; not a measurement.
{"molecule": "SiF2(OH)2", "what": "The cross section and rate for the ionisation of difluorodihydroxysilane by electrons, with its polarisability, in the gas", "formula": "H2F2O2Si", "ligands": {"OH": "hydroxo"}, "about": "Each species is calculated as one molecule in vacuum, in its lowest form found. Molecules are chosen to fill series, and some have never been made.", "series": ["The ions of MF2(OH)2, in the gas", "The ions of Si(OH)2X2, in the gas", "The ions of SiF2X2, in the gas", "The ions of SiFₙ(OH)2, in the gas", "The ions of SiF₄₋ₙ(OH)ₙ, in the gas", "The ions of SiF2(OH)ₙ, in the gas"], "method": {"structure": "The lowest form found of the neutral, a singlet, from starts that the learned potential OrbMol-v2 proposed. It was relaxed in ωB97X-D3(BJ), in PySCF.", "cross_section": "The binary-encounter-Bethe (BEB) model of Kim and Rudd (Phys. Rev. A 50, 3954), a formula with no fitted constant, on the binding and kinetic energies of Hartree–Fock orbitals from PySCF 2.15.1. Those are in def2-TZVP. The level with the largest share (98%) of the orbital that ωB97X-D3(BJ)'s ion lacks is moved to ωB97M-V's vertical ionisation energy, as is any that lies above that, and the others keep Hartree–Fock's energies, which are often too deep. The rates depend strongly on those levels, so they're rougher than the peak. It's the total over all the ions that a collision gives, but leaves out excitation followed by autoionisation. Orbitals of like energies are listed together. Atoms beyond Ne have that basis uncontracted, and SBKJC core potentials, after Huo and Kim (Chem. Phys. Lett. 319, 576). Ionisation from those cores is left out.", "on_G₀W₀'s_levels": "The same sum, on ωB97X-D3(BJ)'s orbitals in that basis, with their binding energies from PySCF's G₀W₀ (density-fitted, by analytic continuation), and with no level moved. Each estimates a band of the photoelectron spectrum, without spin–orbit coupling, though beyond about 20 eV a real band often breaks up into satellites. Levels that DFT puts deeper than 40 eV only keep DFT's energies, and are marked so. A level's make-up is Löwdin's, in the free atoms' orbitals.", "dipole_and_polarisability": "ωB97M-V without its VV10 term, in PySCF, with all electrons in x2c-TZVPPall and diffuse functions. The polarisability is the electronic part alone, from the dipole in small static fields."}, "checks_against_measurements": ["On 13 measured peak cross sections of main-group molecules (etchants, CO2 and halides of Si, Ga, Ge and Sn), BEB on Hartree–Fock's levels is off by a mean of 1.54 Å² (20.6%), and it misses the limits that were set beforehand (20% in values, 50% in their differences, and 85% of those with the right sign). Its mean signed error is -9.8%, and its largest is 3.71 Å². Its differences between related molecules are 38% off, and 10 of the 11 that are clearly not zero have the right sign. On those 13, BEB on G₀W₀'s levels is off by 22.7%, and misses the limits too. On 7 more (alcohols, oxides of nitrogen and C2H2), which are too few to judge, the two are off by 12.5% and 20.6%, or 16.1% and 19.5% with a rough value for SiMe4.", "The rates, and the cross sections away from the peak, aren't checked.", "On 240 measured photoelectron bands up to 20 eV, of 50 small closed-shell molecules with no metal (matched in order), G₀W₀ is off by a mean of 0.24 eV (1.6%) and at most 1.0 eV, which passes the limit of 3% that was set beforehand. On 58 measured first bands of closed shells, many with heavy atoms, G₀W₀ is off by a mean of 0.15 eV (1.3%) and at most 0.5 eV, which passes the limit of 3% that was set beforehand. Radicals' aren't checked.", "On 16 measured polarisabilities (of hydrides, halides, three metallocenes and OsO4), ωB97M-V is off by a mean of 0.31 Å³ (3.6%), which passes the limit of 6% that was set beforehand, as do its trends. It had no case like this one, so this counts as unchecked."], "vertical_ionisation_energy_eV": {"ωB97M-V": 13.04, "PBE0-D3(BJ)": 12.69, "r²SCAN-D4": 12.3, "B2GP-PLYP-D3(BJ)": 13.13, "CCSD(T)": 13.38}, "Hartree–Fock_orbitals_[binding_eV,kinetic_eV,electrons]": [[14.9, 62.7, 2, "moved to the ionisation energy"], [15.1, 62.3, 2], [16.0, 62.6, 4], [17.8, 85.1, 2], [18.3, 79.4, 4], [18.8, 76.3, 2], [19.8, 75.7, 2], [20.3, 65.7, 2], [20.5, 53.9, 2], [22.4, 56.7, 2], [37.5, 71.7, 4], [43.7, 102.1, 4], [560.2, 794.3, 4], [715.7, 1013.4, 4]], "BEB_cross_section_Å²": {"15 eV": 0.0911, "20 eV": 0.839, "30 eV": 3.11, "50 eV": 5.63, "70 eV": 6.7, "100 eV": 7.17, "200 eV": 6.5, "500 eV": 4.23, "1000 eV": 2.68}, "its_peak": {"eV": 109, "Å²": 7.19}, "BEB_rate_coefficient_for_Maxwellian_electrons_m³_per_s": {"kT = 2 eV": {"value": 2e-17, "with_the_methods'_highest_and_lowest_ionisation_energies": [1.8e-17, 2.6e-17]}, "kT = 3 eV": {"value": 3.1e-16, "with_the_methods'_highest_and_lowest_ionisation_energies": [2.9e-16, 3.6e-16]}, "kT = 5 eV": {"value": 3.6e-15, "with_the_methods'_highest_and_lowest_ionisation_energies": [3.5e-15, 3.8e-15]}, "kT = 10 eV": {"value": 2.9e-14, "with_the_methods'_highest_and_lowest_ionisation_energies": [2.9e-14, 3e-14]}}, "on_G₀W₀'s_levels": {"G₀W₀_levels_[binding_eV,kinetic_eV,electrons,make-up]": [[13.5, 65.5, 4, "87% O 2p"], [14.5, 66.0, 4, "80% O 2p"], [15.8, 83.6, 2, "87% F 2p"], [16.2, 81.2, 2, "91% F 2p"], [16.7, 76.9, 4, "82% F 2p"], [18.0, 77.5, 2, "84% F 2p"], [18.6, 69.4, 2, "62% F 2p, 22% O 2p"], [19.2, 52.4, 2, "68% O 2p"], [20.8, 52.2, 2, "50% O 2p, 22% F 2p"], [32.7, 72.4, 4, "72% O 2s"], [37.8, 102.1, 4, "86% F 2s"], [523.7, 793.8, 4, "100% O 1s", "DFT's"], [673.9, 1012.8, 4, "100% F 1s", "DFT's"]], "BEB_cross_section_Å²": {"15 eV": 0.153, "20 eV": 1.34, "30 eV": 3.93, "50 eV": 6.7, "70 eV": 7.81, "100 eV": 8.24, "200 eV": 7.35, "500 eV": 4.74, "1000 eV": 2.98}, "its_peak": {"eV": 104, "Å²": 8.24}, "BEB_rate_coefficient_for_Maxwellian_electrons_m³_per_s": {"kT = 2 eV": 3.1e-17, "kT = 3 eV": 4.6e-16, "kT = 5 eV": 4.9e-15, "kT = 10 eV": 3.7e-14}, "agreement": "Its first level, at 13.41 eV, is 3% above ωB97M-V's vertical ionisation energy. Its peak is 15% above that on Hartree–Fock's levels, and its rate at kT = 3 eV is 49% above theirs."}, "in_ωB97M-V": {"dipole_moment_D": 2.36, "mean_polarisability_Å³": 4.61}, "atoms_in_ωB97X-D3(BJ)_Å": "Si 0.000 0.000 0.000; F -0.127 -0.963 -1.246; F 0.648 1.337 -0.561; O -1.439 0.337 0.667; H -2.037 0.936 0.216; O 0.949 -0.731 1.081; H 0.895 -0.463 2.000", "run_times": ["ωB97X-D3(BJ) relaxations of a neutral species, with its vibrations, and its single points in four functionals and with spin–orbit coupling, and its ions at that structure, its Hartree–Fock orbitals and its dipole in small fields, in PySCF (7 atoms): 258 s on 4 vCPUs (AMD EPYC).", "ωB97X-D3(BJ) single points of a neutral and its cation, with the neutral's Hartree–Fock orbitals and G0W0 levels, in PySCF (7 atoms): 23 s on 4 vCPUs (AMD EPYC)."]}